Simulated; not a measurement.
{"formula": "SrNiOsO6", "space_group": "P312", "property": "refractive index and optical absorption", "method": {"name": "r²SCAN+U by independent particles, moved to HSE06's gap, without excitons, local fields, phonons or spin–orbit coupling", "program": "dft", "known_error": "We have no test on magnets, and in our tests on 54 other crystals with direct gaps over 1.2 eV, it missed the refractive index measured below the gap by 3% on average."}, "notes": ["Spin–orbit coupling, which is left out, may change the gap and this spectrum.", "HSE06 can hold up moments and open a false gap in a compound that is really a metal, as many with one d electron or a mixed valence are.", "The onsets share the error of HSE06's gap. In our tests on 44 magnetic insulators of 3d metals, HSE06 missed the measured gap, mostly an edge of absorption, by 0.7 eV on average, and was usually too wide.", "The remaining notes are on the crystal's structure and ground state.", "In our tests on oxides of divalent Mn or Ni, the gap in r²SCAN with a U was mostly too narrow, by up to 1.8 eV.", "r²SCAN+U can choose the wrong magnetic order, or give one to a crystal that really has none."], "caution": "Some of these results are doubtful; see the notes after them.", "structure": {"cell": {"a": 5.195, "c": 5.232}, "sites": [["Sr", "1a", 0, 0, 0], ["Ni", "1d", "1/3", "2/3", 0.5], ["Os", "1f", "2/3", "1/3", 0.5], ["O", "6l", 0.3937, 0.024, 0.7016]], "relaxed_in": "r²SCAN+U (U = 2.4 eV on Ni)", "starting_structure": "a calculated one from the Alexandria database"}, "values": {"refractive_index_at_long_wavelengths": 2.68, "electronic_permittivity": 7.16, "refractive_index_at_589_nm": 2.71, "refractive_index_at_589_nm_by_polarisation": {"across c": 2.69, "along c": 2.84}, "birefringence_at_long_wavelengths": 0.409, "birefringence_at_589_nm": 0.158, "abbe_number": null, "onset_of_direct_absorption_at_1_per_μm_eV": 1.25, "onset_above_band_gap_eV": 0.04, "onset_of_direct_absorption_at_10_per_μm_eV": 1.79, "direct_absorption_at_589_nm_per_μm": 15, "efficiency_of_an_ideal_solar_cell_0.5_μm_thick_by_direct_absorption_percent": 31.2}, "ground_state": {"method": "r²SCAN+U", "program": "dft", "energy_above_hull_meV_per_atom": 29, "magnetic_order": "ferromagnetic", "kind_of_order_is_decided_in_this_method": false}, "notes_on_the_results": {"notes": ["Every transition is moved up by 0.79 eV, which makes the least direct gap 1.23 eV, as in HSE06. The band gap in HSE06 is 1.20 eV, and without phonons nothing is absorbed between the two.", "The transition across r²SCAN+U's least direct gap, at Γ, is weak: its Kane energy 2|p|²/m is 0.33 eV, as a mean over polarisations (0.50 across c and 0.00 along c). That is summed over the 2 transitions within about 0.03 eV of the lowest. The first transition at that point whose mean Kane energy is 1 eV or more lies 1.65 eV higher.", "Some polarisation reaches 1 per μm at 1.24 eV, and at 1.87 eV all of them do, a spread of 0.63 eV. By axis, it is first reached at 1.24 eV across c and 1.87 eV along c.", "Up to 8 eV, the mean ε₂, smoothed by 0.1 eV, has 5 peaks, of which the lowest in energy and the most prominent are 4.2 at 2.0 eV, 7.9 at 2.9 eV, 8.2 at 3.4 eV and 2.3 at 6.2 eV.", "Light of 589 nm lies above the direct gap, so the index there is the real part of a complex one, which we haven't tested and which can change fast with the wavelength. The mean index rises by 0.0935 from 656 to 486 nm, for an Abbe number of 18.3, which doesn't count, since the crystal absorbs at or near those wavelengths.", "Sunlight (AM1.5G) offers 39.9 mA/cm² above the band gap of 1.20 eV, of which a film 500 nm thick on a mirror, with no reflection at its front, absorbs 37.4. With only the radiative loss of a perfect absorber with that gap, a film's efficiency would be 31.2%. That is as uncertain as the absorption near the edge.", "The shift exceeds the gap that it corrects, so the strength of the absorption near the edge is uncertain. Where that absorption is strong, the index is uncertain too, even at long wavelengths. In a magnet one shift for all transitions is crude, and those within an ion's own shell, which colour many such crystals, are missing. If p, d or f levels of Os form a band edge, spin–orbit coupling mixes them, which can brighten a weak or forbidden transition, though not one that parity forbids, and can shrink the spread between polarisations.", "The remaining notes are on the crystal's structure and ground state.", "The magnetic order is undecided, since the lowest states are too close to rank with confidence.", "The gap depends on the order: in r²SCAN+U and on the same k-points, another state, with opposed spins and no net moment, has a gap that is 0.10 eV wider."]}, "run_times": {"this_property": ["HSE06 single point with band energies (9 atoms, 4×4×4 k-mesh, bands at 2 k-points, spin-polarised): 51 s on 16 vCPUs (Intel Xeon).", "r²SCAN+U single point with independent-particle optics (9 atoms, 8×8×8 k-mesh, 84 bands, k·p interpolation between the k-points, spin-polarised): 3.5 min on 4 vCPUs (Intel Xeon).", "r²SCAN+U single point with independent-particle optics (9 atoms, 8×8×8 k-mesh, 1 k-point for the optics, 27 empty bands, spin-polarised): 3.2 min on 4 vCPUs (Intel Xeon).", "Together these used 40 vCPU-minutes."]}}